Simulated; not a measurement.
{"formula": "CsAgNpS3", "space_group": "Cmcm", "property": "electronic permittivity and Born charges", "method": {"name": "HSE06 perturbation theory, with the ions held, on the structure from r²SCAN+rVV10, in its magnetic order", "program": "dft", "known_error": "In our tests of HSE06 on 15 magnetic insulators, beside four in which it gave no value or didn't finish, the electronic permittivity was typically 6% from the measured one, and no crystal's mean error was much over 10%, except in two compounds of Eu, whose values were 20 and 51% too high."}, "notes": ["The indices and the reflectance, at normal incidence, hold well below the gap and above the vibrations, and the polarisability is by Clausius and Mossotti's relation. A single permittivity is a mean over directions, and the single index and the reflectance follow from the mean electronic permittivity. The principal indices are listed lowest first, and the birefringence is their spread.", "Tensors have x along a and y in the plane of a and b, and a Born tensor is that of the atom at its site's listed position, with a row for each direction of the field. An element's sites are numbered in the structure's order.", "The structure's stability wasn't tested in HSE06.", "The values leave out spin–orbit coupling.", "The remaining notes are on the crystal's structure and ground state.", "A partly filled 5f shell has several states in r²SCAN, and a calculation can end in one that is up to 0.1 eV per atom above the lowest, with another gap and another ranking of the magnetic orders.", "The ground state's moments on neptunium are the spins alone, without the orbital moments that spin–orbit coupling brings. The real moments on neptunium, and their order, may be quite different, or they may vanish.", "r²SCAN puts the filled 5f levels of neptunium too high and the empty ones too low, so the real gap may be much wider than r²SCAN's.", "r²SCAN+rVV10 can choose the wrong magnetic order, or give one to a crystal that really has none."], "caution": "Some of these results are doubtful; see the notes after them.", "values": {"electronic_permittivity": 5.4, "refractive_index": 2.32, "principal_refractive_indices": [2.0, 2.454, 2.487], "birefringence": 0.487, "reflectance_below_the_gap": 0.159, "electronic_polarisability_Å3_per_formula_unit": 23.0, "electronic_permittivity_tensor": [[6.02, 0, 0], [0, 4.0, 0], [0, 0, 6.18]], "born_charges_e": [{"site": "Cs", "mean": 1.45, "tensor": [[1.11, 0, 0], [0, 1.97, 0], [0, 0, 1.28]]}, {"site": "Ag", "mean": 0.33, "tensor": [[0.42, 0, 0], [0, 0.25, 0], [0, 0, 0.31]]}, {"site": "Np", "mean": 4.63, "tensor": [[6.22, 0, 0], [0, 1.96, 0.12], [0, -0.11, 5.72]]}, {"site": "S1", "mean": -2.22, "tensor": [[-1.33, 0, 0], [0, -0.98, 0], [0, 0, -4.35]]}, {"site": "S2", "mean": -2.1, "tensor": [[-3.21, 0, 0], [0, -1.6, 0.11], [0, 0.37, -1.48]]}]}, "structure": {"cell": {"a": 4.102, "b": 15.105, "c": 10.474}, "sites": [["Cs", "4c", 0, 0.2589, 0.25], ["Ag", "4c", 0, 0.5447, 0.25], ["Np", "4a", 0, 0, 0], ["S", "4c", 0, 0.9456, 0.25], ["S", "8f", 0, 0.383, 0.5382]], "relaxed_in": "r²SCAN+rVV10", "starting_structure": "a measured one from the Crystallography Open Database"}, "ground_state": {"method": "r²SCAN+rVV10", "program": "dft", "energy_above_hull_meV_per_atom": 0, "magnetic_order": "ferromagnetic", "kind_of_order_is_decided_in_this_method": false}, "notes_on_the_results": {"notes": ["Where the gap without exact exchange is narrow or closed, as it is here, HSE06's electronic permittivity can be far off.", "The remaining notes are on the crystal's structure and ground state.", "The magnetic order is undecided, since the lowest states are too close to rank with confidence."]}, "run_times": {"this_property": ["HSE06 single point (12 atoms, 48 k-points, spin-polarised): 9.7 min on 16 vCPUs (AMD EPYC).", "HSE06 DFPT permittivity and Born charges with their ground state (12 atoms, 48 k-points, spin-polarised): 65 min on 32 vCPUs (AMD EPYC).", "Together these used 37 vCPU-hours."]}}